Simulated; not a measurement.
{"formula": "InCrTe3", "space_group": "P2_1/m", "property": "electric field gradients and quadrupole couplings", "method": {"name": "r²SCAN+rVV10", "program": "dft", "known_error": "In our tests on 74 crystals, none a known magnet or with a U, 83 quadrupole couplings lay typically 10% from the measured ones, but small ones can be far off, and in four salts with nearly degenerate d orbitals Fe's Mössbauer splittings were mostly 1.6 to 3 times too large."}, "notes": ["The gradients are for atoms at rest. Vzz is the tensor's principal value of largest size. A coupling is the size of eQVzz/h, for the isotope's tabulated quadrupole moment Q (Stone, IAEA, INDC(NDS)-0833, 2021). A site's number counts its element's sites in the structure's order.", "Spin–orbit coupling is left out, which can move the gradients at and beside In and Te. In our tests it moved some heavy elements' by next to nothing, and Bi's in Bi₂Se₃ by over half.", "The gradients are those of the magnetic state, whose order, uneven filling of the orbitals or slight distortion can give a site a gradient or an asymmetry that the structure's symmetry forbids. Where it makes a site's atoms differ, the largest is given. An NQR line leaves out the hyperfine field of that order, which would split it.", "The remaining notes are on the crystal's structure and ground state.", "r²SCAN+rVV10 can give a metal moments that are too large, or that the real one lacks, and can choose the wrong order."], "caution": "Some of these results are doubtful; see the notes after them.", "values": {"sites": {"In": {"Vzz_1e21_V_per_m2": 17.7, "asymmetry": 0.3, "Vzz_axis": "at 64° to its shortest bond (to Te)", "isotope": "115In", "quadrupole_coupling_size_MHz": 331, "highest_NQR_line_MHz": 54.8}, "Cr": {"Vzz_1e21_V_per_m2": 0.48, "asymmetry": 0.14, "isotope": "53Cr", "quadrupole_coupling_size_MHz": 1.73, "highest_NQR_line_MHz": 0.87}, "Te1": {"Vzz_1e21_V_per_m2": -18.7, "asymmetry": 0.17}, "Te2": {"Vzz_1e21_V_per_m2": 23.5, "asymmetry": 0.31}, "Te3": {"Vzz_1e21_V_per_m2": 5.89, "asymmetry": 0.35}}}, "structure": {"cell": {"a": 7.299, "b": 4.098, "c": 9.754, "beta": 90.71}, "sites": [["In", "2e", 0.0962, 0.25, 0.2737], ["Cr", "2e", 0.4176, 0.25, 0.6647], ["Te", "2e", 0.1222, 0.25, 0.8379], ["Te", "2e", 0.4525, 0.25, 0.1736], ["Te", "2e", 0.7254, 0.25, 0.502]], "relaxed_in": "r²SCAN+rVV10", "starting_structure": "a calculated one from the Alexandria database"}, "ground_state": {"method": "r²SCAN+rVV10", "program": "dft", "energy_above_hull_meV_per_atom": 66, "magnetic_order": "antiferromagnetic"}, "notes_on_the_results": {"notes": ["By Löwdin's projections, In's p orbital along the axis of Vzz holds 0.48 electrons, and the two across it 0.61 each on average. These counts move charge from anions to cations, so they compare only between sites with like neighbours, and to about 0.03 electron. In our tests an imbalance of under 0.2 electron followed the gradient poorly.", "At Cr, Te1, Te2 and Te3, a coarser mesh of k-points may change the gradient by up to a quarter, or by 0.04 × 10²¹ V/m² where it is small.", "The remaining notes are on the crystal's structure and ground state.", "Spin–orbit coupling takes the ground state's density of states at the Fermi level from 0.16 to 0.23 per eV per atom."]}, "run_times": {"this_property": ["r²SCAN+rVV10 single point with electric field gradients, 2 runs (20 atoms, spin-polarised): 52 s (144 k-points) and 2.5 min (330 k-points) on 16 vCPUs (AMD EPYC).", "r²SCAN+rVV10 single point (20 atoms, 144 k-points, spin-polarised): 80 s on 16 vCPUs (AMD EPYC).", "Together these used 76 vCPU-minutes."]}}